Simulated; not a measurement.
{"material": "amorphous SiO₂/largely crystalline HfO₂ with an oxide layer of 75% V and 25% Nb", "family": "dipole layers between amorphous silica and largely crystalline hafnia", "design": {"dopant": "V", "codopant": "Nb", "share": 25}, "added_cations_1e14_per_cm2": {"Nb": 1.81, "V": 5.44}, "method": "Learned potentials made this structure. NEP89 quenched the two films, and PET-MAD relaxed them, and then, with every mass set to 25 u, melted the middle of the stack at 5000 K, held it at 3200 K for 4.5 ps, cooled it to 1400 K in 9 ps and then to 100 K, and relaxed it. r²SCAN at 500 eV (PAW, Γ point, dipole correction) then relaxed it for up to 12 steps, towards 0.12 eV/Å. Atoms tagged 0 stayed where the potentials put them, and those tagged 2 moved as one body. The undoped stacks' and crystalline oxides' values were calculated beforehand in the DFT code, with the same PAW files. A threshold shift is the vacuum step of a blank, which is the same stack with a layer of HfO₂, less this stack's.", "check_against_measurements": "This method missed its check: for six elements, differences between mean shifts were 0.32 V off, where 0.25 was allowed and predicting no change gives 0.44. That supports a large change's direction, and not its size. The other quantities are unchecked. No measured shift was compared for Nb. No measured shift was compared for V.", "limits": "There is no silicon channel, gate metal or fixed charge, and the layer was put at the interface by hand. The potentials have no explicit long-range electrostatics. PET-MAD's energies favour large dipoles more than r²SCAN's do, so it probably exaggerates differences between layers. The slab's free faces can set its gap. The melt's height is fixed by an assumed volume for each oxide, which the added thickness mostly repeats.", "note": "This is one small glass. Its step scatters from glass to glass by 0.6 to 1.2 V, depending on the layer, so only the mean of many is a prediction. A state's shares are as the DFT code divides it among the atoms, and another division would give other shares.", "zero_of_the_shifts": "The blank only adds HfO₂ to HfO₂, which should shift nothing, yet its vacuum step lies 0.26 ± 0.05 V from that of the stack with no layer, for an unknown cause. So the zero of these shifts is unsure by about that much, and those from the blank were mostly more negative than the measured ones.", "threshold_shift_of_all_cells_V": {"mean": -0.271, "standard_error": 0.072, "cells": 125, "mean_from_the_stack_with_no_layer": -0.012}, "r2SCAN": {"vacuum_step_hafnia_less_silica_eV": -2.071, "slab_gap_eV": 2.449, "highest_filled_state_shares": {"O": 0.96, "Si": 0.0, "Hf": 0.02, "V": 0.02, "Nb": 0.0}, "lowest_empty_state_shares": {"O": 0.21, "Si": 0.0, "Hf": 0.03, "V": 0.75, "Nb": 0.0}, "threshold_shift_V": 0.782, "largest_force_left_eV_per_angstrom": 0.063, "dopants": {"Nb": {"effective_coordination_number": 4.69, "oxygen_bond_angstrom": 1.923, "share_of_its_oxygens_on_Si": 0.22, "share_of_its_oxygens_on_Hf": 0.44}, "V": {"effective_coordination_number": 3.67, "oxygen_bond_angstrom": 1.711, "share_of_its_oxygens_on_Si": 0.12, "share_of_its_oxygens_on_Hf": 0.58}}, "Si_O_Si_bridges": 45, "oxygens_on_one_Si": 6, "O_O_bonds": 0}, "structure_from_the_learned_potentials": {"cell_angstrom": [10.5, 10.5, 30.0], "elements": "O O O Si O Si Si Si Si O O O Si O O Si O O Si O Si O O Si O Si O Si O Si O O O O O Si O O Si O Si O O O O O O Si O O O O O O O Si O Si Si Si Si O Si O O O O O Si O O O O Hf O Hf Hf O O O O O O O O O Hf Hf O O O Hf O Hf O O O O Hf O Hf O O O Hf O Hf Hf O O O O Hf Hf Hf O Hf Hf O Hf O O O Hf Hf Hf O O O Hf O Hf O O O O O O O O Hf O O O O O O O V O O O O V O O O O O O O V O O V O Nb O O Nb V V", "tags": "1010011110010111110000110000100011111101010100100001000111101011010101002212212212222111212111222221221121112122122111121111221212211121211112221111111111111111111111111111", "positions_angstrom": [[3.295, 5.398, 9.858], [8.64, 5.703, 7.617], [2.241, 9.78, 9.192], [5.654, 4.928, 6.807], [6.681, 10.021, 8.916], [6.006, 0.956, 9.15], [0.822, 3.877, 12.179], [3.679, 6.394, 11.084], [1.822, 4.934, 9.344], [6.353, 4.644, 8.253], [8.553, 8.902, 7.498], [1.621, 2.486, 12.311], [1.719, 0.686, 8.598], [8.35, 0.856, 12.043], [5.281, 6.72, 11.005], [9.422, 10.266, 11.496], [4.628, 0.764, 9.956], [0.437, 0.167, 11.809], [2.967, 1.622, 6.028], [2.766, 3.223, 5.717], [8.082, 9.222, 8.996], [2.188, 3.916, 8.086], [7.36, 7.978, 9.868], [1.715, 1.105, 11.498], [8.873, 7.211, 5.469], [7.969, 4.474, 8.463], [9.904, 9.843, 5.457], [2.728, 4.519, 6.671], [9.722, 3.641, 12.112], [0.227, 0.651, 5.998], [0.451, 7.987, 6.839], [4.494, 1.259, 5.535], [7.199, 3.29, 12.176], [9.213, 9.931, 9.907], [8.298, 4.565, 10.054], [3.133, 8.452, 9.281], [1.532, 1.566, 9.929], [5.435, 9.28, 11.498], [8.563, 2.838, 6.075], [3.066, 5.601, 18.194], [8.208, 5.837, 6.046], [6.983, 1.838, 10.081], [2.876, 1.287, 7.623], [5.664, 1.182, 12.333], [8.455, 3.114, 7.689], [5.592, 3.574, 5.941], [2.396, 3.641, 16.234], [9.53, 8.482, 6.285], [0.432, 0.506, 7.614], [6.58, 5.996, 5.998], [1.726, 0.815, 5.336], [2.833, 7.761, 10.725], [4.114, 5.325, 6.932], [0.811, 6.047, 8.625], [7.326, 1.817, 5.66], [8.242, 5.78, 14.243], [9.732, 8.526, 20.78], [4.65, 0.216, 11.494], [5.789, 8.13, 10.362], [1.43, 6.865, 7.373], [7.048, 1.768, 11.712], [1.761, 5.754, 6.222], [8.332, 4.336, 11.676], [1.091, 4.486, 10.697], [8.563, 4.352, 5.39], [0.96, 2.746, 18.598], [5.712, 1.647, 7.774], [4.746, 8.483, 9.148], [5.797, 2.002, 6.203], [9.121, 8.899, 12.325], [2.737, 7.598, 8.003], [9.898, 2.016, 5.694], [8.229, 2.96, 22.85], [9.703, 9.959, 24.235], [2.532, 7.904, 13.923], [9.705, 2.96, 24.235], [1.866, 8.209, 23.132], [2.537, 9.972, 19.471], [0.499, 4.708, 24.603], [2.979, 6.459, 22.847], [0.238, 2.481, 15.945], [5.7, 6.461, 22.653], [8.558, 1.211, 24.663], [3.306, 4.71, 24.661], [8.227, 6.463, 22.851], [2.226, 8.143, 17.26], [5.07, 3.109, 20.551], [10.19, 1.422, 17.799], [0.498, 8.21, 24.606], [6.812, 8.319, 20.937], [5.698, 9.96, 22.654], [5.257, 9.753, 20.434], [5.974, 6.539, 18.3], [2.89, 6.404, 20.173], [0.452, 2.959, 22.647], [5.747, 1.209, 24.61], [2.981, 2.96, 22.847], [8.558, 8.212, 24.664], [4.452, 2.958, 24.237], [9.771, 7.948, 17.61], [7.116, 1.211, 23.139], [3.305, 1.21, 24.66], [1.281, 0.368, 16.955], [7.424, 9.286, 17.378], [7.117, 4.71, 23.137], [4.803, 1.167, 20.87], [5.458, 6.202, 16.408], [0.859, 9.86, 20.517], [0.45, 9.958, 22.648], [5.006, 4.231, 16.979], [0.45, 6.46, 22.648], [8.559, 4.712, 24.663], [8.439, 8.783, 19.232], [7.114, 8.211, 23.14], [1.868, 4.708, 23.132], [1.35, 1.278, 21.064], [3.07, 9.939, 17.647], [6.617, 0.949, 18.045], [2.345, 1.231, 14.514], [4.45, 9.959, 24.238], [4.453, 5.153, 20.563], [7.254, 9.101, 14.462], [1.731, 4.787, 21.01], [6.132, 6.476, 20.24], [1.867, 1.21, 23.131], [9.703, 6.46, 24.235], [3.575, 1.294, 16.834], [5.747, 4.709, 24.607], [0.935, 6.539, 19.204], [4.45, 6.458, 24.237], [5.702, 2.959, 22.653], [10.102, 6.522, 20.691], [5.128, 8.292, 16.168], [1.76, 8.007, 21.08], [3.305, 8.21, 24.659], [4.396, 7.794, 20.269], [0.498, 1.21, 24.603], [4.968, 10.106, 18.455], [10.032, 10.266, 19.028], [9.551, 4.55, 20.673], [0.59, 3.102, 20.465], [2.978, 9.96, 22.848], [8.227, 9.961, 22.851], [5.746, 8.21, 24.612], [8.077, 5.644, 12.623], [8.237, 4.333, 18.286], [3.253, 5.783, 12.498], [0.0, 5.081, 17.172], [2.595, 6.339, 14.108], [9.229, 2.268, 19.769], [3.091, 0.322, 11.901], [1.139, 4.697, 13.572], [8.306, 1.446, 17.264], [8.943, 8.756, 14.065], [1.237, 6.223, 15.474], [6.909, 5.969, 15.123], [6.899, 4.545, 20.909], [9.105, 4.524, 14.808], [9.908, 9.722, 14.856], [9.196, 7.088, 14.532], [8.316, 6.758, 19.721], [8.154, 3.679, 19.702], [5.943, 0.463, 16.071], [6.52, 2.623, 19.263], [2.13, 1.733, 15.982], [3.883, 6.007, 15.178], [0.752, 6.977, 17.293], [7.168, 10.412, 19.712], [3.683, 3.08, 19.034], [0.338, 4.344, 15.528], [3.471, 4.032, 17.63], [6.43, 9.379, 15.985]]}, "structure_after_r2SCAN": {"cell_angstrom": [10.5, 10.5, 30.0], "elements": "O O O Si O Si Si Si Si O O O Si O O Si O O Si O Si O O Si O Si O Si O Si O O O O O Si O O Si O Si O O O O O O Si O O O O O O O Si O Si Si Si Si O Si O O O O O Si O O O O Hf O Hf Hf O O O O O O O O O Hf Hf O O O Hf O Hf O O O O Hf O Hf O O O Hf O Hf Hf O O O O Hf Hf Hf O Hf Hf O Hf O O O Hf Hf Hf O O O Hf O Hf O O O O O O O O Hf O O O O O O O V O O O O V O O O O O O O V O O V O Nb O O Nb V V", "tags": "1010011110010111110000110000100011111101010100100001000111101011010101002212212212222111212111222221221121112122122111121111221212211121211112221111111111111111111111111111", "positions_angstrom": [[3.309, 5.387, 9.82], [8.64, 5.703, 7.617], [2.235, 9.776, 9.199], [5.654, 4.928, 6.807], [6.681, 10.021, 8.916], [6.007, 0.957, 9.146], [0.815, 3.839, 12.122], [3.695, 6.367, 11.052], [1.829, 4.936, 9.325], [6.353, 4.644, 8.253], [8.553, 8.902, 7.498], [1.653, 2.48, 12.294], [1.719, 0.686, 8.598], [8.328, 0.802, 12.05], [5.29, 6.713, 11.0], [9.422, 10.242, 11.493], [4.629, 0.756, 9.951], [0.425, 0.182, 11.814], [2.967, 1.622, 6.028], [2.766, 3.223, 5.717], [8.082, 9.222, 8.996], [2.188, 3.916, 8.086], [7.361, 7.981, 9.869], [1.72, 1.087, 11.491], [8.873, 7.211, 5.469], [7.969, 4.474, 8.463], [9.904, 9.843, 5.457], [2.728, 4.519, 6.671], [9.727, 3.563, 12.056], [0.227, 0.651, 5.998], [0.451, 7.987, 6.839], [4.494, 1.259, 5.535], [7.21, 3.26, 12.187], [9.216, 9.933, 9.902], [8.305, 4.544, 10.046], [3.13, 8.449, 9.28], [1.529, 1.563, 9.929], [5.436, 9.272, 11.498], [8.563, 2.838, 6.075], [2.959, 5.417, 18.097], [8.208, 5.837, 6.046], [6.983, 1.828, 10.088], [2.876, 1.287, 7.623], [5.653, 1.175, 12.332], [8.455, 3.114, 7.689], [5.592, 3.574, 5.941], [2.329, 3.484, 16.103], [9.53, 8.482, 6.285], [0.432, 0.506, 7.614], [6.58, 5.996, 5.998], [1.726, 0.815, 5.336], [2.84, 7.734, 10.719], [4.114, 5.325, 6.932], [0.811, 6.047, 8.625], [7.326, 1.817, 5.66], [8.225, 5.714, 14.203], [9.657, 8.35, 20.66], [4.651, 0.206, 11.484], [5.792, 8.128, 10.356], [1.43, 6.865, 7.373], [7.045, 1.74, 11.714], [1.761, 5.754, 6.222], [8.34, 4.291, 11.654], [1.092, 4.488, 10.674], [8.563, 4.352, 5.39], [0.933, 2.545, 18.49], [5.712, 1.647, 7.774], [4.744, 8.481, 9.15], [5.797, 2.002, 6.203], [9.163, 8.854, 12.303], [2.737, 7.598, 8.003], [9.898, 2.016, 5.694], [8.146, 2.78, 22.731], [9.62, 9.779, 24.116], [2.212, 7.73, 13.761], [9.621, 2.779, 24.116], [1.782, 8.029, 23.013], [2.497, 9.82, 19.38], [0.415, 4.527, 24.484], [2.895, 6.279, 22.728], [0.176, 2.317, 15.86], [5.616, 6.281, 22.534], [8.474, 1.031, 24.544], [3.223, 4.529, 24.542], [8.144, 6.282, 22.732], [2.152, 7.984, 17.241], [5.012, 2.943, 20.426], [10.127, 1.256, 17.677], [0.415, 8.03, 24.487], [6.731, 8.146, 20.832], [5.615, 9.78, 22.535], [5.181, 9.578, 20.311], [5.86, 6.412, 18.175], [2.812, 6.229, 20.076], [0.369, 2.779, 22.528], [5.664, 1.029, 24.491], [2.898, 2.78, 22.728], [8.475, 8.032, 24.545], [4.369, 2.778, 24.118], [9.692, 7.78, 17.524], [7.033, 1.031, 23.02], [3.222, 1.03, 24.541], [1.227, 0.192, 16.853], [7.345, 9.131, 17.244], [7.034, 4.53, 23.018], [4.758, 1.002, 20.739], [5.368, 6.112, 16.268], [0.793, 9.686, 20.394], [0.366, 9.778, 22.529], [4.927, 4.131, 16.831], [0.367, 6.28, 22.529], [8.476, 4.532, 24.544], [8.378, 8.624, 19.107], [7.031, 8.031, 23.021], [1.784, 4.528, 23.013], [1.266, 1.098, 20.95], [3.014, 9.793, 17.553], [6.556, 0.787, 17.929], [2.276, 1.056, 14.424], [4.366, 9.779, 24.119], [4.385, 4.983, 20.436], [7.208, 8.979, 14.342], [1.673, 4.585, 20.899], [6.053, 6.311, 20.107], [1.783, 1.03, 23.012], [9.62, 6.28, 24.116], [3.506, 1.164, 16.756], [5.664, 4.529, 24.488], [0.841, 6.355, 19.137], [4.367, 6.278, 24.118], [5.619, 2.779, 22.534], [9.982, 6.347, 20.589], [5.045, 8.189, 16.045], [1.695, 7.844, 20.968], [3.222, 8.029, 24.54], [4.316, 7.619, 20.16], [0.415, 1.03, 24.484], [4.911, 9.937, 18.336], [9.972, 10.098, 18.914], [9.469, 4.368, 20.565], [0.515, 2.921, 20.341], [2.894, 9.78, 22.729], [8.143, 9.78, 22.732], [5.663, 8.029, 24.494], [8.111, 5.612, 12.58], [8.157, 4.176, 18.171], [3.259, 5.692, 12.44], [-0.072, 4.895, 17.141], [2.463, 6.194, 13.991], [9.174, 2.099, 19.631], [3.088, 0.292, 11.882], [1.093, 4.681, 13.51], [8.239, 1.275, 17.154], [8.922, 8.677, 14.026], [1.176, 6.044, 15.468], [6.853, 5.889, 15.024], [6.831, 4.376, 20.792], [9.051, 4.43, 14.764], [9.817, 9.667, 14.871], [9.173, 7.014, 14.533], [8.222, 6.589, 19.603], [8.087, 3.507, 19.583], [5.883, 0.351, 15.953], [6.48, 2.458, 19.165], [2.058, 1.567, 15.892], [3.768, 5.984, 15.091], [0.686, 6.816, 17.239], [7.103, 10.235, 19.591], [3.663, 2.911, 18.888], [0.276, 4.207, 15.494], [3.41, 3.872, 17.497], [6.359, 9.264, 15.849]]}, "run_times": ["melt and quench of 2 cells with the learned potential PET-MAD, 64 runs (172 atoms): 3,737 to 7,446 s each on 4 vCPUs (AMD EPYC, Intel Xeon).", "r²SCAN relaxation, 128 runs (172 atoms): 113 to 1,363 s each on 16 vCPUs (AMD EPYC, Intel Xeon).", "HSE06 single point, 4 runs (172 atoms): 660 to 1,230 s each on 16 vCPUs (AMD EPYC, Intel Xeon)."]}